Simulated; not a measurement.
{"formula": "Cu9Se8", "space_group": "R3m", "property": "plasma frequency and Fermi velocity", "method": {"name": "r²SCAN", "program": "The DFT code and BoltzTraP2 26.3.1", "known_error": "In our tests on 28 metals, its plasma frequencies missed the measured ones by 13% in the median and were mostly too high, most of all in the magnets Fe and FeSn, at 1.7 and 2.6 times the measured."}, "notes": ["BoltzTraP2 interpolated the bands from 10810 irreducible k-points. The sums over the Fermi surface are at 300 K, without spin–orbit coupling. The plasma frequency is Drude's, unscreened. All electrons are taken to have one mean free path λ, which isn't calculated. Correlations that make electrons heavier are left out."], "values": {"plasma_frequency_eV": 4.26, "rms_fermi_velocity_1e5_m_per_s": 4.24, "resistivity_times_mean_free_path_1e-16_ohm_m2": 12.2, "lowest_plasma_frequency_eV": 3.37, "highest_plasma_frequency_eV": 4.64, "resistivity_times_mean_free_path_along_best_axis_1e-16_ohm_m2": 10.2, "resistivity_times_mean_free_path_along_worst_axis_1e-16_ohm_m2": 20.1}, "structure": {"cell": {"a": 3.874, "c": 76.592}, "sites": [["Cu", "3a", 0, 0, 0], ["Cu", "3a", 0, 0, 0.0632], ["Cu", "3a", 0, 0, 0.1283], ["Cu", "3a", 0, 0, 0.2505], ["Cu", "3a", 0, 0, 0.5024], ["Cu", "3a", 0, 0, 0.6243], ["Cu", "3a", 0, 0, 0.688], ["Cu", "3a", 0, 0, 0.755], ["Cu", "3a", 0, 0, 0.8764], ["Se", "3a", 0, 0, 0.0323], ["Se", "3a", 0, 0, 0.1592], ["Se", "3a", 0, 0, 0.2814], ["Se", "3a", 0, 0, 0.4087], ["Se", "3a", 0, 0, 0.5332], ["Se", "3a", 0, 0, 0.6557], ["Se", "3a", 0, 0, 0.7853], ["Se", "3a", 0, 0, 0.9071]], "relaxed_in": "r²SCAN", "starting_structure": "a calculated one from the Alexandria database"}, "ground_state": {"method": "r²SCAN", "program": "dft", "energy_above_hull_meV_per_atom": 21, "magnetic_order": "none"}, "notes_on_the_results": {"notes": ["The plasma frequency is 4.64 eV in the ab plane and 3.37 along c, with a root mean square of 4.26. On their own k-mesh, these sums have 0.75 states per eV and atom at the Fermi level.", "The resistivity times λ is 10.2 × 10⁻¹⁶ Ω m² in the ab plane and 20.1 along c, with a harmonic mean of 12.2.", "The remaining notes are on the crystal's structure and ground state.", "The crystal's relaxation began in space group Cm with 17 atoms in the primitive cell, and ended within 0.03 Å of the higher symmetry of space group R3m."]}, "run_times": {"this_property": ["r²SCAN single point with band energies, 36 runs (17 atoms, 144 k-points): from 35 s (bands at 69 k-points) to 4.7 min (bands at 601 k-points) on 16 vCPUs, summing to 1.8 h.", "BoltzTraP2, band interpolation and Boltzmann transport, 4 runs (17 atoms, 19 bands): from 5 s (69 irreducible k-points) to 20 s (1,405 irreducible k-points) on 4 vCPUs (AMD EPYC), summing to 36 s.", "BoltzTraP2, band interpolation and Boltzmann transport, 2 runs (17 atoms, 19 bands): 38 s (3,746 irreducible k-points) and 6.7 min (10,810 irreducible k-points) on 32 vCPUs.", "Together these used 33 vCPU-hours."]}}